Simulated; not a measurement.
{"formula": "Li2CaGdF8", "space_group": "I-4", "property": "relaxed structure and formation energy", "method": {"name": "r²SCAN", "program": "dft", "known_error": "On oxides and halides in our tests, it missed measured formation enthalpies by 0.07 eV per atom and volumes by 1% on average. Its competing phases and elements may have used any of our builds. Put on one zero, their energies agreed within 0.13 meV per atom in nine of ten, but about one magnetic run in fifty ended in another state."}, "notes": ["A learned potential took the relaxation's first steps, and DFT finished it. No distortion of lower symmetry was looked for, except any that an order of spins or orbitals brings, so the crystal may be unstable against one.", "The hull is built from a list of measured and predicted phases of these elements, in the same method. Most of those were relaxed by a learned potential and then loosely by DFT, which in a few left the potential's cell as it was.", "The states at the Fermi level are averaged over about 0.1 eV.", "A label such as Li1 counts that element's sites, in the structure's order.", "Our list of phases has no other structure of this formula, so none was compared.", "Without a U, r²SCAN can turn an insulating oxide or halide with moments into a metal.", "r²SCAN can choose the wrong magnetic order in a metal."], "values": {"formation_energy_eV_per_atom": -3.519, "energy_above_hull_meV_per_atom": 73, "cohesive_energy_eV_per_atom": 4.88, "band_gap_eV": 0.0, "states_at_fermi_level_per_eV_per_atom": 0.67, "unenhanced_sommerfeld_coefficient_mJ_per_K2_per_mol_of_atoms": 1.58, "density_g_per_cm3": 4.11, "volume_Å3_per_atom": 12.24, "magnetic_order": "ferromagnetic", "kind_of_order_is_decided_in_this_method": true, "net_moment_μB_per_formula_unit": 6.0, "dimensions_of_bonding": 3, "is_polar": false, "nearest_neighbours_Å": {"Li–F": 1.87, "Gd–F": 2.27, "Ca–F": 2.33}, "neighbours": {"Li1": "4 F at 1.87 Å [LiF₄ tetrahedron, angles 105 to 120°]", "Li2": "4 F at 1.87 Å [LiF₄ tetrahedron, angles 103 to 124°]", "Ca": "8 F (4 at 2.33 and 4 at 2.35 Å) [CaF₈ triangular dodecahedron]", "Gd": "8 F (4 at 2.27 and 4 at 2.30 Å) [GdF₈ triangular dodecahedron]", "F1": "1 Li at 1.87 Å, 1 Gd at 2.30 Å and 1 Ca at 2.33 Å", "F2": "1 Li at 1.87 Å, 1 Gd at 2.27 Å and 1 Ca at 2.35 Å"}, "shortest_distances_of_other_pairs_Å": {"Li–Ca": 3.65, "Li–Gd": 3.65, "Li–Li": 3.78, "Ca–Gd": 3.78}, "lowest_mixture_of_other_formulas": [{"formula": "GdF3", "space_group": "Pnma", "share_of_atoms": 0.333, "formation_energy_eV_per_atom": -4.412, "structure_is_by_analogy": true}, {"formula": "LiF", "space_group": "Fm-3m", "share_of_atoms": 0.333, "formation_energy_eV_per_atom": -3.171, "structure_is_from": "the Materials Project"}, {"formula": "CaF2", "space_group": "Fm-3m", "share_of_atoms": 0.25, "formation_energy_eV_per_atom": -4.245, "structure_is_from": "the Materials Project"}, {"formula": "F2", "space_group": "C2/c", "share_of_atoms": 0.083, "formation_energy_eV_per_atom": -0.048, "structure_is_from": "the Materials Project"}], "energy_above_that_mixture_meV_per_atom": 73}, "structure": {"cell": {"a": 5.162, "c": 11.02}, "sites": [["Li", "2a", 0, 0, 0], ["Li", "2c", 0, 0.5, 0.25], ["Ca", "2b", 0, 0, 0.5], ["Gd", "2d", 0, 0.5, 0.75], ["F", "8g", 0.1539, 0.2732, 0.9149], ["F", "8g", 0.1605, 0.7766, 0.3298]], "relaxed_in": "r²SCAN", "before_relaxation": {"source": "a calculated one from the Alexandria database", "space_group": "I-4", "cell": {"a": 5.299, "c": 10.987}, "sites": [["Li", "2a", 0, 0, 0], ["Li", "2c", 0, 0.5, 0.25], ["Ca", "2b", 0, 0, 0.5], ["Gd", "2d", 0, 0.5, 0.75], ["F", "8g", 0.1585, 0.2748, 0.9151], ["F", "8g", 0.1674, 0.7764, 0.3296]]}}, "notes_on_the_results": {"notes": ["Through its 4 F, each Li shares corners with 4 Ca and 4 Gd. Through its 8 F, Ca shares edges with 4 Gd, and corners with 8 Li. Through its 8 F, Gd shares edges with 4 Ca, and corners with 8 Li.", "The formation energy is relative to bcc Li, fcc Ca, ferromagnetic hcp Gd and F₂ molecules.", "Its Fermi level lies about 0.1 eV below a gap of about 5.9 eV, with 1 hole between them for every 12 atoms."]}, "run_times": {"relaxation_and_ground_state": ["The learned potential PET-OMat, first guess at the structure, which DFT may not use (12 atoms): 9 s on 4 vCPUs (AMD EPYC).", "r²SCAN single point, 5 runs (12 atoms, spin-polarised): from 12 s (75 k-points) to 21 s (75 k-points, light settings) on 4 vCPUs (Intel Xeon), summing to 87 s.", "r²SCAN single point, 8 runs (spin-polarised): from 7 s (24 atoms, 64 k-points, light settings) to 2.3 min (48 atoms, 196 k-points) on 16 vCPUs, summing to 5.3 min.", "r²SCAN relaxation, 2 runs (spin-polarised): 22 s (12 atoms, 245 k-points, 8 steps) and 62 s (24 atoms, 392 k-points, 5 steps) on 16 vCPUs (Intel Xeon).", "r²SCAN single point with band energies, 2 runs (12 atoms, 784 k-points, spin-polarised): 27 s (bands at 31 k-points) and 48 s (bands at 231 k-points) on 16 vCPUs (Intel Xeon).", "Together these used 2.2 vCPU-hours."]}}